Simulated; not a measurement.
{"formula": "BaAuScSe3", "space_group": "Cmcm", "property": "phonon spectrum", "method": {"name": "harmonic phonons by finite displacements in r²SCAN+rVV10", "program": "Our DFT code for the forces and phonopy 4.13 for the interpolation, with our own scripts for the force constants and sums", "known_error": "In our tests of r²SCAN, 11 of 136 crystals with a measured structure had an imaginary mode, and in 7 crystals whose lowest mode was at 20i to 73i cm⁻¹, VASP's lay within 9 cm⁻¹ of it."}, "notes": ["The force constants are from frozen waves at 6 distinct wavevectors, on a superlattice that is at least 8 Å across.", "The LO–TO splitting is from Born charges and ε∞ found by perturbation theory in our DFT code with r²SCAN.", "The optical frequencies at Γ are without the shift of the longitudinal modes.", "The zone's boundary is listed only where a wave doubles the cell.", "The dispersion's lines are in the reciprocal axes of the conventional cell, and run from Γ up to the wave that doubles the primitive cell. A point with * is interpolated, which is least sure for the lowest branches, and can make a real mode imaginary. At ζ = 0 the longitudinal modes have their shift for that direction. On a superlattice under 10 Å across, a low mode with * can be off by half or more, as one was in our test of HfVGe.", "A negative frequency is an imaginary one.", "Wavevectors q are in the reciprocal axes of the conventional cell. After ≡ comes the shortest equivalent one.", "The values leave out spin–orbit coupling."], "caution": "Some of these results are doubtful; see the notes after them.", "structure": {"cell": {"a": 4.113, "b": 13.978, "c": 10.422}, "sites": [["Ba", "4c", 0, 0.247, 0.25], ["Au", "4c", 0, 0.5422, 0.25], ["Sc", "4a", 0, 0, 0], ["Se", "4c", 0, 0.925, 0.25], ["Se", "8f", 0, 0.3674, 0.5385]], "relaxed_in": "r²SCAN+rVV10", "starting_structure": "a calculated one from the Alexandria database"}, "values": {"has_imaginary_modes": true, "most_imaginary_frequency_cm-1": -36, "most_imaginary_at": "Γ", "highest_frequency_cm-1": 250, "optical_frequencies_at_gamma_cm-1": [-36, -12, 40, 48, 49, 50, 58, 61, 66, 78, 84, 85, 86, 100, 103, 110, 113, 119, 120, 126, 140, 148, 154, 155, 161, 164, 178, 184, 192, 200, 216, 216, 229], "highest_longitudinal_frequency_at_gamma_cm-1": 250, "frequencies_at_zone_boundary_cm-1": {"q = (1, 0, 0) ≡ (0, 1, 0)": [-34, -4, 30, 37, 41, 47, 48, 52, 58, 65, 68, 69, 70, 73, 84, 89, 98, 102, 102, 115, 116, 122, 127, 138, 150, 152, 162, 162, 165, 180, 185, 188, 200, 212, 226, 249], "q = (0, 0, 1/2)": [-26, -26, 26, 26, 31, 31, 46, 46, 51, 51, 77, 77, 82, 82, 94, 94, 96, 96, 107, 107, 123, 123, 135, 135, 158, 158, 162, 162, 177, 177, 197, 197, 216, 216, 226, 226], "q = (1, 0, 1/2) ≡ (0, 1, 1/2)": [-24, -24, 43, 43, 48, 48, 52, 52, 54, 54, 71, 71, 76, 76, 86, 86, 100, 100, 102, 102, 125, 125, 131, 131, 157, 157, 163, 163, 178, 178, 189, 189, 204, 204, 238, 238], "q = (1/2, 1/2, 0)": [22, 34, 35, 39, 41, 45, 61, 61, 77, 80, 81, 90, 96, 103, 106, 109, 111, 113, 115, 117, 119, 136, 140, 142, 152, 160, 168, 171, 173, 182, 183, 190, 192, 201, 203, 213], "q = (1/2, 1/2, 1/2)": [29, 29, 40, 40, 45, 45, 58, 58, 81, 81, 95, 95, 99, 99, 108, 108, 111, 111, 116, 116, 132, 132, 140, 140, 160, 160, 168, 168, 177, 177, 183, 183, 197, 197, 208, 208]}, "dispersion_cm-1": {"(ζ, 0, 0)": {"ζ = 0": [-36, -12, 0, 0, 0, 40, 48, 49, 50, 58, 61, 66, 78, 84, 85, 86, 100, 103, 110, 113, 119, 120, 140, 148, 154, 155, 156, 161, 178, 184, 192, 200, 216, 216, 225, 229], "ζ = 1/2*": [28, 33, 36, 39, 40, 43, 60, 63, 77, 79, 82, 92, 96, 98, 109, 109, 110, 114, 115, 117, 119, 136, 140, 143, 151, 160, 167, 171, 173, 182, 182, 190, 192, 201, 203, 213], "ζ = 1": [-34, -4, 30, 37, 41, 47, 48, 52, 58, 65, 68, 69, 70, 73, 84, 89, 98, 102, 102, 115, 116, 122, 127, 138, 150, 152, 162, 162, 165, 180, 185, 188, 200, 212, 226, 249]}, "(0, ζ, 0)": {"ζ = 0": [-36, -12, 0, 0, 0, 40, 48, 49, 50, 58, 63, 66, 78, 84, 85, 86, 103, 110, 113, 119, 120, 126, 128, 140, 151, 154, 155, 161, 164, 180, 184, 192, 200, 216, 217, 250], "ζ = 1/2*": [-35, -10, 19, 30, 39, 42, 43, 49, 54, 60, 64, 67, 73, 80, 81, 87, 101, 106, 114, 118, 118, 121, 127, 139, 151, 153, 160, 161, 164, 179, 184, 190, 200, 215, 221, 249], "ζ = 1": [-34, -4, 30, 37, 41, 47, 48, 52, 58, 65, 68, 69, 70, 73, 84, 89, 98, 102, 102, 115, 116, 122, 127, 138, 150, 152, 162, 162, 165, 180, 185, 188, 200, 212, 226, 249]}, "(0, 0, ζ)": {"ζ = 0": [-36, -12, 0, 0, 0, 40, 48, 49, 50, 59, 61, 66, 78, 85, 86, 90, 100, 103, 110, 119, 120, 126, 140, 148, 154, 155, 161, 164, 168, 178, 192, 200, 214, 216, 226, 229], "ζ = 1/4*": [-33, -17, 13, 15, 28, 37, 44, 48, 48, 59, 70, 71, 78, 82, 86, 91, 98, 104, 109, 115, 121, 125, 138, 138, 156, 159, 161, 163, 172, 178, 194, 199, 214, 217, 226, 227], "ζ = 1/2": [-26, -26, 26, 26, 31, 31, 46, 46, 51, 51, 77, 77, 82, 82, 94, 94, 96, 96, 107, 107, 123, 123, 135, 135, 158, 158, 162, 162, 177, 177, 197, 197, 216, 216, 226, 226]}}, "density_of_states": {"bin_width_cm-1": 20, "percent_of_modes": [1, 8, 11, 9, 11, 14, 6, 7, 12, 9, 6, 1, 0], "percent_imaginary": 1.7}, "mean_frequency_cm-1": null, "zero_point_energy_meV_per_atom": null, "vibrational_entropy_J_per_K_mol_atoms": null, "isochoric_heat_capacity_J_per_K_mol_atoms": null}, "ground_state": {"method": "r²SCAN+rVV10", "program": "our DFT code", "energy_above_hull_meV_per_atom": 65, "magnetic_order": "none"}, "notes_on_the_results": {"notes": ["There are imaginary modes at 4 of the 6 wavevectors that were calculated. The lowest calculated mode is 36i cm⁻¹ at Γ. It has 53% of its kinetic energy on Au, 34% on Se and 12% on Sc, and moves the atoms mostly along a. So the crystal would distort at 0 K, unless zero-point motion prevents it. Heat can make such a structure stable, which harmonic phonons can't show.", "The sums over the modes don't count as values, since they need every mode to be real. With every imaginary mode, which is 1.7% of all, taken as a real one of the same size, the sums over the zone give a mean frequency of 116 cm⁻¹, a zero-point energy of 21.6 meV per atom, and at 298 K an entropy of 44.1 and a heat capacity of 24.2 J/(K·mol of atoms).", "The remaining notes are on the crystal's structure and ground state.", "At its size, the gap in r²SCAN+rVV10 is typically 20 to 40% too narrow, by our tests, and can be under half the real one."]}, "run_times": {"this_property": ["Our DFT code, r²SCAN+rVV10 single point (12 atoms, 96 k-points): 12 s on 4 vCPUs (AMD EPYC).", "Our DFT code, r²SCAN+rVV10 single point, 54 runs: from 9 s (12 atoms, 96 k-points) to 2.1 min (24 atoms, 48 k-points) on 16 vCPUs, summing to 32 min.", "Our DFT code, r²SCAN DFPT permittivity and Born charges with their ground state (12 atoms, 96 k-points, further k-points of its own for the field's response): 1.8 min on 16 vCPUs (Intel Xeon).", "phonopy, phonon spectrum and thermal properties from given force constants (12 atoms): 4 s on 4 vCPUs (AMD EPYC).", "phonopy, phonon density of states from given force constants (12 atoms): 3 s on 4 vCPUs (AMD EPYC).", "phonopy, phonon dispersion from given force constants (12 atoms): 2 s on 4 vCPUs (AMD EPYC).", "Together these used 9.0 vCPU-hours."]}}